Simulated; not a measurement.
{"formula": "Sr2TaMoO6", "space_group": "P2_1/c", "property": "refractive index and optical absorption", "method": {"name": "r²SCAN+U by independent particles, moved to HSE06's gap, without excitons, local fields, phonons or spin–orbit coupling", "program": "dft", "known_error": "We have no test on magnets, and in our tests on 54 other crystals with direct gaps over 1.2 eV, it missed the refractive index measured below the gap by 3% on average."}, "notes": ["In a magnet one shift for all transitions is crude, and those within an ion's own shell, which colour many such crystals, are missing.", "Spin–orbit coupling, which is left out, may change the gap and this spectrum.", "The onsets share the error of HSE06's gap. In our one test on a magnet of a 4d or 5d metal HSE06's gap was about 2 eV wider than the measured one, and in 44 magnetic insulators of 3d metals it missed by 0.7 eV on average.", "Coordinates of k are in the reciprocal axes of the conventional cell.", "The remaining notes are on the crystal's structure and ground state.", "The gap in r²SCAN+U may be too narrow, but a U on Mo or W can also open a gap in a crystal that is really a metal.", "r²SCAN+U can choose the wrong magnetic order, or give one to a crystal that really has none."], "caution": "Some of these results are doubtful; see the notes after them.", "values": {"refractive_index_at_long_wavelengths": 2.25, "electronic_permittivity": 5.07, "refractive_index_at_589_nm": 2.4, "refractive_index_at_589_nm_by_polarisation": {"along b": 2.39, "along a": 2.39, "perpendicular to the ab plane": 2.43}, "birefringence_at_long_wavelengths": 0.022, "birefringence_at_589_nm": 0.045, "abbe_number": null, "onset_of_direct_absorption_at_1_per_μm_eV": 2.94, "onset_above_band_gap_eV": 1.03, "onset_of_direct_absorption_at_10_per_μm_eV": 3.09, "direct_absorption_at_589_nm_per_μm": 0, "efficiency_of_an_ideal_solar_cell_0.5_μm_thick_by_direct_absorption_percent": 4.6}, "structure": {"cell": {"a": 5.705, "b": 5.709, "c": 9.873, "beta": 125.22}, "sites": [["Sr", "4e", 0.2466, 0.0238, 0.7504], ["Ta", "2a", 0, 0, 0], ["Mo", "2d", 0.5, 0, 0.5], ["O", "4e", 0.1783, 0.2262, 0.4682], ["O", "4e", 0.2426, 0.7113, 0.4698], ["O", "4e", 0.3016, 0.0113, 0.2421]], "relaxed_in": "r²SCAN+U (U = 2.7 eV on Mo)", "starting_structure": "a calculated one from the Alexandria database"}, "ground_state": {"method": "r²SCAN+U", "program": "dft", "energy_above_hull_meV_per_atom": 0, "magnetic_order": "antiferromagnetic"}, "notes_on_the_results": {"notes": ["Every transition is moved down by 0.29 eV, which makes the least direct gap 2.28 eV, as in HSE06. The band gap in HSE06 is 1.91 eV, and without phonons nothing is absorbed between the two.", "The transition across r²SCAN+U's least direct gap, at the zone-boundary point k = (0, 0, 0.5), is weak: its Kane energy 2|p|²/m is 0.02 eV, as a mean over polarisations. The first transition at that point whose mean Kane energy is 1 eV or more lies 0.83 eV higher.", "Direct absorption that is under 1 per μm, but can still matter in a thick piece, begins at the least direct gap of 2.28 eV.", "Some polarisation reaches 1 per μm at 2.92 eV, and at 3.01 eV all of them do, a spread of 0.10 eV. The first polarisation lies at 5° from a and the last perpendicular to the ab plane, 85° apart.", "Up to 9 eV, the mean ε₂, smoothed by 0.1 eV, has peaks of 6.7 at 3.2 eV, 6.2 at 5.8 eV and 5.3 at 8.5 eV.", "The mean index rises by 0.1779 from 656 to 486 nm, for an Abbe number of 7.9, which doesn't count, since the crystal absorbs at or near those wavelengths.", "Sunlight (AM1.5G) offers 16.8 mA/cm² above the band gap of 1.91 eV, of which a film 500 nm thick on a mirror, with no reflection at its front, absorbs 3.2 by direct transitions. With only the radiative loss of a perfect absorber with that gap, a film's efficiency would be 4.6%. With so indirect a gap a real film also absorbs with a phonon's help, as silicon does, and could be far more efficient.", "HSE06 can hold up moments and open a false gap in a compound of a 4d or 5d metal that is really a metal, as many ruthenates and molybdates are.", "The remaining notes are on the crystal's structure and ground state.", "The lowest calculated mixture of competing phases rests on the fitted energy of Mo, with which that metal's compounds are usually off by 0.1 eV for each of its atoms, and seldom by over 0.3. Alloys and other metal-rich compounds of Mo are left out in r²SCAN+U, and one of them might lower the mixture."]}, "run_times": {"this_property": ["HSE06 single point with band energies (20 atoms, 36 k-points, bands at 8 k-points, spin-polarised): 52 s on 16 vCPUs (AMD EPYC).", "PBEsol+U single point (20 atoms, 12 k-points, spin-polarised): 10 s on 4 vCPUs (AMD EPYC).", "HSE06 single point (20 atoms, 36 k-points, spin-polarised): 36 s on 16 vCPUs (AMD EPYC).", "r²SCAN+U single point with independent-particle optics (20 atoms, 150 k-points, 75-point k-mesh for the optics, 181 bands, k·p interpolation between the k-points, spin-polarised): 98 s on 16 vCPUs (AMD EPYC).", "r²SCAN+U single point with independent-particle optics (20 atoms, 150 k-points, 1 k-point for the optics, 71 empty bands, spin-polarised): 63 s on 16 vCPUs (AMD EPYC).", "Together these used 67 vCPU-minutes."]}}